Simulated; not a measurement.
{"formula": "Sr2LaPd9", "space_group": "P6_3/mmc", "property": "Bader charges", "method": {"name": "r²SCAN, with Bader's analysis of the density", "program": "our DFT code", "known_error": "In our tests on over 100 crystals, our DFT code's and VASP's mean charges of an element differed by 0.01 e in the median, and by about 0.3 e at most, in perchlorates, where our DFT code's match a calculation with all the electrons."}, "notes": ["Sites are numbered by element in the order of the structure's list, and are given only where an element's atoms differ by 0.05 e or more.", "A Bader charge is not an oxidation state: in a salt it's usually smaller, and in an alloy it also counts how the atoms share the space.", "Our own script averages the atoms' charges, and gives any maximum of the density on a bond between two like atoms of a non-metal or metalloid to those atoms.", "Electrons between the atoms, as in an electride, count as an atom's unless the density has a maximum there."], "values": {"mean_charges_e": {"Sr": 1.33, "La": 1.69, "Pd": -0.48}, "charges_of_unlike_sites_e": {"Pd1": -0.62, "Pd2": -0.36, "Pd3": -0.4, "Pd4": -0.5}, "mean_basin_volumes_Å3": {"Sr": 17.4, "La": 21.5, "Pd": 19.4}}, "structure": {"cell": {"a": 5.424, "c": 18.131}, "sites": [["Sr", "4f", "1/3", "2/3", 0.0393], ["La", "2c", "1/3", "2/3", 0.25], ["Pd", "2a", 0, 0, 0], ["Pd", "2b", 0, 0, 0.25], ["Pd", "2d", "1/3", "2/3", 0.75], ["Pd", "12k", 0.1673, 0.3346, 0.6258]], "relaxed_in": "r²SCAN", "starting_structure": "a calculated one from the Alexandria database"}, "ground_state": {"method": "r²SCAN", "program": "our DFT code", "energy_above_hull_meV_per_atom": 4, "magnetic_order": "none"}, "run_times": {"this_property": ["Our DFT code, r²SCAN single point with Bader charges (24 atoms, 243 k-points): 43 s on 16 vCPUs (Intel Xeon)."]}}